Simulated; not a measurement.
{"formula": "Cu2HfTe2S", "space_group": "C2/m", "property": "point defect", "of": {"defect": "Cu on Hf's site"}, "method": {"name": "r²SCAN supercell at one k-point, searched from several starting structures in PBEsol, corrected for its size, and set against HSE06's band edges", "program": "VASP 6.6.1, with our DFT code for the band edges and the permittivity, and pydefect 0.10.1 for the correction", "known_error": "This sort of defect wasn't checked systematically, but donors' levels deeper than 0.1 eV were 0.4 eV from measured ones on average, and anion vacancies' 0.6 eV; formation energies were 0.5 eV off for Schottky and Frenkel pairs, nearly all in halides, and a like calculation of neutral oxygen vacancies was 0.8 eV off; those tests had no host whose gap r²SCAN closes."}, "notes": ["Charges from +1 to −3 were calculated, in a supercell of 48 atoms whose images lie 10.8 Å apart. There, at one mean-value k-point, away from Γ, VASP relaxed 18 defect structures with PBEsol, and then, with r²SCAN, the best at each charge that the defect held. A relaxation stops, often at its first step in the second functional, once it is predicted to gain under 4 meV more in the first or 8 meV in the second, and that gain is counted. One that runs out of steps may have up to 50 meV left. The size correction (after Kumagai and Oba) uses a static permittivity of 10 to 26 by axis, from our DFT code's perturbation theory with r²SCAN. That functional gives this crystal a direct gap of only 0.38 eV, so the permittivity is a rough one, from a coarse k-mesh that avoids the points of high symmetry.", "The remaining notes are on the crystal's structure and ground state.", "r²SCAN puts Cu's and Ag's filled d levels too high, so such a compound's gap is typically 0.6 to 1.1 eV too narrow, and can close."], "caution": "Some of these results are doubtful; see the notes after them.", "structure": {"cell": {"a": 20.422, "b": 3.977, "c": 7.238, "beta": 103.85}, "sites": [["Cu", "4i", 0.0536, 0, 0.1445], ["Cu", "4i", 0.2872, 0, 0.5806], ["Hf", "4i", 0.3565, 0, 0.9692], ["Te", "4i", 0.0689, 0, 0.7899], ["Te", "4i", 0.2511, 0, 0.2164], ["S", "4i", 0.403, 0, 0.6972]], "relaxed_in": "r²SCAN", "starting_structure": "a calculated one from the Open Quantum Materials Database"}, "values": {"host_band_gap_eV": 0.4, "stable_charges": [0, -1, -2], "further_charges_may_be_stable": true, "transition_levels": [{"charges": "0/-1", "above_valence_band_eV": 0.02, "below_conduction_band_eV": 0.38, "kind": "shallow acceptor"}, {"charges": "-1/-2", "above_valence_band_eV": 0.16, "below_conduction_band_eV": 0.24}], "formation_energy_with_fermi_level_at_valence_band_top_eV": {"0": 1.65, "-1": 1.66, "-2": 1.82, "-3": 2.51}, "formation_energy_with_fermi_level_in_mid_gap_eV": 1.42, "growth_for_these_energies": {"favours_the_defect": "most", "chemical_potentials_from_elements_at_0_K_eV": {"Cu": 0.0, "Hf": -2.68}, "in_equilibrium_with": ["the phases into which the crystal would decompose, in its place", "elemental Cu", "solid Cu₇Te₄ from OQMD", "solid Cu₂HfTe₃ from the Materials Project"]}, "unpaired_electrons": {"-1": 0, "-2": 1}, "capture_of_a_carrier": {"charge_before": -1, "captures": "electron", "zero_phonon_line_eV": 0.24, "relaxation_energy_eV": 0.19, "mean_phonon_energy_meV": 9, "huang_rhys_factor": 21.7, "classical_barrier_to_nonradiative_capture_eV": 0.0, "emission_peak_if_radiative_eV": null, "emission_width_at_300_K_eV": null}}, "ground_state": {"method": "r²SCAN", "program": "our DFT code", "energy_above_hull_meV_per_atom": 53, "magnetic_order": "none"}, "notes_on_the_results": {"notes": ["Aligned by the mean electrostatic potential, HSE06's valence-band top lies 0.30 eV below r²SCAN's, and its conduction-band bottom 0.04 eV above r²SCAN's, whose gap is 0.06 eV with the supercell's settings. Spin–orbit coupling is left out, and may narrow that gap by up to a few tenths of an eV. Unless it is said below, a deep level stays put while those edges move, so its depth changes by that edge's shift.", "The level (0/−1) is shallow: no deeper state of its hole was found by a search that began in PBEsol, and a hydrogen-like model with a calculated band mass of 0.27 free-electron masses binds it by roughly 0.018 eV.", "At a charge of −2, with one unpaired electron and 67% of the atoms' spin on three Cu, one S and two Te, it has 1 S at 2.21 Å, 3 Cu at 2.47 to 3.02 Å and 2 Te at 2.53 Å, where Hf had 1 S at 2.38 Å, 1 Cu at 2.83 Å and 5 Te at 2.84 to 3.11 Å (of which 3 Te are now 3.78 to 3.87 Å away), and lies 1.0 Å off the site. At a charge of −1, it has 1 S at 2.25 Å, 4 Te at 2.54 to 3.29 Å and 2 Cu at 2.55 to 2.85 Å, where Hf had 1 S at 2.38 Å, 1 Cu at 2.83 Å and 5 Te at 2.84 to 3.11 Å (of which 1 Te is now 3.68 Å away), and lies 0.6 Å off the site.", "These energies put the crystal 53 meV per atom above its competing phases of other formulas, so it is taken as level with them, which narrows the chemical potentials' range or fixes them.", "At a charge of −1 the defect can capture an electron from the conduction-band bottom, which frees 0.24 eV. The atoms then move, by 8.9 amu^½ Å in mass-weighted distance, and give 0.19 eV to phonons, so the emission peaks at 0.05 eV. By the forces that set off that motion, the phonons' mean energy is 9 meV, and so the Huang–Rhys factor is 22. That makes the band 0.10 eV wide at half its height in the cold, and 0.24 eV at 300 K. The two states' parabolas cross 0.00 eV up, which is the classical barrier to capture without light. Any error in HSE06's gap passes into these energies. Stiff modes rule the phonons' mean energy, so the Huang–Rhys factor is a lower bound. By these energies so much of what the capture frees goes to phonons that it would hardly give light, so its peak and width are only for information. In our tests in GaN, this method's emission peaks were 0.15 to 0.9 eV too low.", "Where Cu has a partly filled d or f shell, its levels are less sure, since r²SCAN misplaces such a shell. That near the conduction-band bottom, and at so high a charge, (−1/−2) may not lie in the gap at all, given the error of the correction for the cell's size.", "These further numbers aren't settled. At a charge of −2 the search for a trapped hole found one that is bound by 0.63 eV, but only 22% of it lies on its leading atom.", "The closed shell at a charge of −3 didn't come out stable, but may be, since in r²SCAN the size correction and the valence-band top's move to HSE06's come to over two thirds of its level's height.", "With the Fermi level at the valence-band top, the formation energy is 2.67 eV at a charge of +1. By these runs that charge is never stable, and in a larger cell the defect may not keep it.", "No growth is in equilibrium with so unstable a crystal. Its own atoms' chemical potentials are on average 0.05 eV higher than those that are used, and one element's may be many times that, which would shift the formation energies, but not the levels.", "With so narrow a gap in r²SCAN the bands are far from parabolic, so the band mass is rough, and so is a shallow level's depth. Only the nearest neighbours are listed, so longer bonds may be left out."]}, "run_times": {"this_property": ["Our DFT code, r²SCAN single point, 2 runs (12 atoms): 11 s (36 k-points) and 32 s (150 k-points) on 4 vCPUs (Intel Xeon).", "Our DFT code, r²SCAN single point with band energies, 2 runs (12 atoms, 96 k-points): 9 s (bands at 31 k-points) and 17 s (bands at 138 k-points) on 16 vCPUs (Intel Xeon).", "Our DFT code, r²SCAN single point with band energies, 4 runs (12 atoms): from 24 s (96 k-points, bands at 13 k-points) to 30 s (96 k-points, bands at 26 k-points) on 4 vCPUs (Intel Xeon), summing to 1.8 min.", "Our DFT code, HSE06 single point with band energies, 3 runs (12 atoms, 80 k-points): from 5.5 min (bands at 2 k-points) to 8.9 min (bands at 10 k-points) on 16 vCPUs (Intel Xeon), summing to 21 min.", "Our DFT code, HSE06 single point (12 atoms, 80 k-points): 3.6 min on 16 vCPUs (Intel Xeon).", "Our DFT code, r²SCAN DFPT permittivity and Born charges with their ground state (12 atoms, 36 k-points): 6.4 min on 16 vCPUs (Intel Xeon).", "Our DFT code, r²SCAN DFPT Γ-point phonons with their ground state (12 atoms, 36 k-points): 25 min on 16 vCPUs (Intel Xeon).", "pydefect, finite-size charge corrections, 29 runs: 2 to 5 s each on 4 vCPUs (AMD EPYC), summing to 84 s.", "Its runs, timed or not, include those on the perfect crystal, and any on an element, but not those behind its hull of competing phases."]}}